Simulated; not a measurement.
{"formula": "ZnSnP2", "space_group": "I-42d", "property": "the elastic constants, and the bulk, shear and Young's moduli", "method": {"name": "small strains, starting from the crystal as relaxed in OFR2", "program": "VASP 6.6.1", "run_in": "OFR2", "as_run": ["VASP strained the relaxed crystal, in OFR2."], "in_general": "The cell is strained slightly along each independent direction, its atoms are relaxed, and the elastic constants are read from the stresses, in the ground state's own method and magnetic order. The moduli are Hill's means for a dense polycrystal at 0 K. They say how a perfect crystal gives at first, and nothing of when it yields or breaks. Our DFT code, VASP or ABINIT gives the forces and stresses, and our own scripts fit the constants to them. Outside our DFT code they also relax the atoms, and they correct VASP's stress for its cutoff."}, "notes": ["VASP strained the relaxed crystal, in OFR2."], "structure": {"cell": {"a": 5.626, "c": 11.289}, "sites": [["Zn", "4a", 0, 0, 0], ["Sn", "4b", 0, 0, 0.5], ["P", "8d", 0.2264, 0.25, 0.125]], "relaxed_in": "OFR2", "starting_structure": "a calculated one from the Materials Project"}, "values": {"bulk_modulus_in_GPa": 72, "shear_modulus_in_GPa": 41, "Young's_modulus_in_GPa": 104}, "notes_on_the_results": {"notes": ["Elastic constants in GPa (atoms relaxed under strains of about 1%, x along a and y in the plane of a and b): C₁₁ = 108, C₁₂ = 54.3, C₁₃ = 53.3, C₃₃ = 110, C₄₄ = 54.0, C₆₆ = 53.9.", "A polycrystal, by Hill's mean: bulk modulus 72.0 GPa, shear modulus 41.2 GPa, Young's modulus 104 GPa, Poisson's ratio 0.26."]}, "run_times": {"this_calculation": ["The learned potential PET-OMat, finite-difference Hessian to precondition DFT's relaxation, 4 runs (8 atoms): 8 to 9 s each on 4 vCPUs (Intel Xeon), summing to 33 s.", "VASP, OFR2 relaxation in a fixed cell for the elastic constants, 4 runs (8 atoms, 288 k-points, 3 steps): 3.3 to 5.1 min each on 16 vCPUs (AMD EPYC), summing to 17 min.", "Together these used 4.5 vCPU-hours."]}}